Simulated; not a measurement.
{"formula": "HgCr2S4", "space_group": "Fd-3m", "property": "relaxed structure and ground state", "method": {"name": "PBEsol", "program": "dft", "in_general": "The crystal is relaxed with density functional theory in a plane-wave PAW code, using PBEsol, a GGA functional, with spin. DFT starts from a learned potential's guess (PET-MAD or PET-OMat) where that lies near the starting structure, and from the starting structure too where the guess goes far. A few collinear magnetic orders are tried wherever a moment survives, and the relaxation keeps the starting symmetry unless such an order lowers it. All this is at 0 K, for perfectly ordered crystals, without zero-point energy, spin–orbit coupling, a Hubbard U or long-range dispersion forces.", "caveats": ["The ground state's runs didn't search the filling of the open d or f shell, so a state of lower energy, perhaps with a gap, may have been missed."]}, "caution": "Some of these results are doubtful; see the notes after them.", "structure": {"origin_choice": 2, "cell": {"a": 10.161}, "sites": [["Hg", "8a", 0.125, 0.125, 0.125], ["Cr", "16d", 0.5, 0.5, 0.5], ["S", "32e", 0.2666, 0.2666, 0.2666]], "relaxed_in": "PBEsol", "starting_structure": "a calculated one from the Materials Project", "before_relaxation": {"space_group": "Fd-3m", "origin_choice": 2, "cell": {"a": 10.3}, "sites": [["Hg", "8a", 0.125, 0.125, 0.125], ["Cr", "16d", 0.5, 0.5, 0.5], ["S", "32e", 0.2659, 0.2659, 0.2659]]}}, "values": {"volume_Å3_per_atom": 18.74, "density_g_per_cm3": 5.48, "formation_energy_eV_per_atom": -0.588, "band_gap_eV": 0.0, "magnetic_order": "ferromagnetic", "net_spin_moment_μB_per_formula_unit": 5.98, "largest_atomic_spin_moment_μB": 2.64}, "notes_on_the_results": {"notes": ["Relaxed HgCr₂S₄: space group Fd-3m, 14 atoms in the primitive cell, 18.74 Å³ per atom, 5.48 g/cm³", "Neighbours: Hg has 4 S at 2.49 Å [HgS₄ tetrahedron]. Cr has 6 S at 2.38 Å [CrS₆ octahedron, angles 82 to 98°]. S has 3 Cr at 2.38 Å and 1 Hg at 2.49 Å. The shortest Cr–Cr distance is 3.59 Å.", "Formation energy: −0.588 eV per atom, from solid Hg (space group R-3m), bcc Cr (space group Im-3m) and orthorhombic S₈ (space group Fddd).", "Magnetism: undecided, since the lowest states are too close to rank with confidence. One has opposed spins and no net moment, and the results here are for another, which is ferromagnetic, with a net moment of 5.98 μB per formula unit (μ₀M = 0.531 T). The moments within atomic spheres, whose radii are about 0.4 of each atom's shortest bond and so grow with it, are Cr 2.64, S −0.04 μB.", "This is the lowest state found from seven collinear starts. On the structure relaxed from parallel spins, rougher runs with fewer k-points give the states these energies in meV per Cr, by the share of Cr–Cr pairs that are opposed: parallel, 0; 1/3 at 3.59 Å and 2/3 at 7.19 Å, +2.2; half at 3.59 Å and 2/3 at 7.19 Å, +16.6; 2/3 at 3.59 Å and 2/3 at 7.19 Å, +31. With each relaxed and with the full k-points, the best other state lies 0.1 meV per Cr higher. The gap depends on the order: in PBEsol and on the same k-points, the other state, with opposed spins and no net moment, has a gap of 0.54 eV. The list leaves out further states, from +34 up.", "Band gap (PBEsol): none, as the valence and conduction bands overlap, by at least 0.29 eV. The density of states at the Fermi level, averaged over about 0.1 eV, is 0.06 per eV per atom. Its spin polarisation is 69%, in favour of the majority spin. It only just counts as a half-metal: the majority spin has a gap of 0.78 eV, with the Fermi level 0.09 eV above the gap's lower edge. But the average reaches an edge of that gap, so the polarisation isn't a half-metal's 100% in the other spin, and the crystal may only be near one."]}, "run_times": {"this_calculation": ["PBEsol single point, 10 runs: from 6 s (14 atoms, 5×5×5 k-mesh, light settings) to 29 s (28 atoms, 64 k-points, spin-polarised, light settings) on 4 vCPUs (Intel Xeon), summing to 2.4 min.", "PBEsol single point, 2 runs (28 atoms, spin-polarised): 15 s (64 k-points, light settings) and 16 s (216 k-points) on 16 vCPUs.", "PBEsol relaxation, 2 runs (spin-polarised, 5 steps): 7 s (14 atoms, 5×5×5 k-mesh) and 19 s (28 atoms, 36 k-points) on 16 vCPUs.", "PBEsol single point with band energies, 2 runs (14 atoms, 432 k-points, spin-polarised): 11 s (bands at 47 k-points) and 13 s (bands at 109 k-points) on 16 vCPUs (AMD EPYC).", "PBEsol single point with band energies, 3 runs (14 atoms, 432 k-points, spin-polarised): from 15 s (bands at 9 k-points) to 17 s (bands at 6 k-points) on 4 vCPUs (Intel Xeon), summing to 47 s.", "Together these used 34 vCPU-minutes."]}}